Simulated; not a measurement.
{"formula": "CoB4O7", "space_group": "Cmcm", "property": "magnetic ground state among collinear orders", "method": {"name": "r²SCAN+U (U = 2.3 eV on Co)", "program": "dft", "known_error": "On oxides and halides with a U in our tests, it told rightly whether a magnet has a net moment or is an antiferromagnet in 158 of 184, missed measured ordered moments by 0.3 μB on average, and gave an order to 10 of 11 that really have none."}, "notes": ["The moments are spins alone, and a site's is that within a sphere whose radius is about 0.4 of its atom's shortest bond.", "A real form can lie above another if it is made at high pressure or temperature. DFT can also misrank two forms, as r²SCAN puts rutile above anatase, and hcp Co above bcc.", "In our tests on oxides, the gap in r²SCAN with a U missed measured ones by 0.5 eV on average, and was about as often too wide as too narrow."], "caution": "Some of these results are doubtful; see the notes after them.", "structure": {"cell": {"a": 10.859, "b": 6.474, "c": 5.174}, "sites": [["Co", "4c", 0, 0.2421, 0.25], ["B", "8e", 0.2966, 0, 0], ["B", "8g", 0.1172, 0.808, 0.25], ["O", "4c", 0, 0.9209, 0.25], ["O", "8g", 0.22, 0.9756, 0.25], ["O", "16h", 0.1287, 0.3171, 0.5225]], "relaxed_in": "r²SCAN+U (U = 2.3 eV on Co)", "starting_structure": "a calculated one from the Materials Project"}, "values": {"magnetic_order": "antiferromagnetic", "kind_of_order_is_decided_in_this_method": true, "net_moment_μB_per_formula_unit": 0.0, "site_moments_μB": {"Co": [2.61, -2.61]}, "list_of_orders": [{"order": "spins opposed in half of the Co–Co pairs at 4.06 Å and all at 6.32 Å", "energy_meV_per_magnetic_atom": -2.4}, {"order": "spins opposed in half of the Co–Co pairs at 4.06 Å and none at 6.32 Å", "energy_meV_per_magnetic_atom": -2.4}, {"order": "the ground state's order (spins opposed in half of the Co–Co pairs at 4.06 Å and half at 6.32 Å)", "energy_meV_per_magnetic_atom": -2.4}, {"order": "spins opposed in all of the Co–Co pairs at 4.06 Å and all at 6.32 Å", "energy_meV_per_magnetic_atom": -2.1}, {"order": "parallel spins", "energy_meV_per_magnetic_atom": 0}]}, "ground_state": {"method": "r²SCAN+U", "program": "dft", "energy_above_hull_meV_per_atom": 24}, "notes_on_the_results": {"notes": ["By their coarse meshes of k-points, the list's energies can be several meV off.", "The crystal lies 24 meV per atom above another structure of this formula, one from the Materials Project in space group Pbca.", "Spins are opposed in half of the Co–Co pairs at 4.06 Å and in half at 4.22 Å. The spins form alternating (111) layers, 3.8 Å apart.", "This is the lowest state found from ten collinear starts. The list's distances and energies, per Co, are from rougher runs with fewer k-points, on the structure relaxed from parallel spins. With the full k-points, and relaxed only where that promised a gain, this state lies 2.4 meV per Co below parallel spins. Relaxing this order promised next to no gain, so its structure is the one to which the parallel start relaxed. The list leaves out further states, from −1.9 up.", "The electrons with a U may settle in several states, and this is the lowest that a search found in this cell."]}}